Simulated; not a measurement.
{"formula": "AuIrS2", "space_group": "R-3m", "property": "relaxed structure and formation energy", "method": {"name": "r²SCAN", "program": "dft", "known_error": "On compounds other than oxides and halides in our tests, it missed measured formation enthalpies by 0.06 eV per atom and volumes by 1.6% on average. Its competing phases and elements may have used any of our builds. Put on one zero, their energies agreed within 0.13 meV per atom in nine of ten, but about one magnetic run in fifty ended in another state."}, "notes": ["A learned potential took the relaxation's first steps, and DFT finished it. No distortion of lower symmetry was looked for, except any that an order of spins or orbitals brings, so the crystal may be unstable against one.", "The values with spin–orbit coupling rest on a further run, with no atom moved. All the others leave it out.", "The hull is built from a list of measured and predicted phases of these elements, in the same method. Most of those were relaxed by a learned potential and then loosely by DFT, which in a few left the potential's cell as it was.", "In our tests the cohesive energies of 22 transition metals missed by 0.4 eV per atom on average, and a compound carries its elements' errors in proportion.", "The formation energy is relative to fcc Au, fcc Ir and orthorhombic S₈.", "Our list of phases has no other structure of this formula, so none was compared.", "The gap in r²SCAN is typically 20 to 30% too narrow, by our tests."], "structure": {"cell": {"a": 3.582, "c": 20.759}, "sites": [["Au", "3a", 0, 0, 0], ["Ir", "3b", 0, 0, 0.5], ["S", "6c", 0, 0, 0.1109]], "relaxed_in": "r²SCAN", "before_relaxation": {"source": "a calculated one from the Open Quantum Materials Database", "space_group": "R-3m", "cell": {"a": 3.612, "c": 20.84}, "sites": [["Au", "3a", 0, 0, 0], ["Ir", "3b", 0, 0, 0.5], ["S", "6c", 0, 0, 0.1116]]}}, "values": {"formation_energy_eV_per_atom": -0.438, "energy_above_hull_meV_per_atom": 0, "cohesive_energy_eV_per_atom": 4.55, "band_gap_eV": 1.3, "gap_is_direct": false, "least_direct_gap_eV": 1.66, "density_g_per_cm3": 9.79, "volume_Å3_per_atom": 19.22, "magnetic_order": "none", "formation_energy_with_spin_orbit_eV_per_atom": -0.431, "band_gap_with_spin_orbit_eV": 1.31, "least_direct_gap_with_spin_orbit_eV": 1.67, "dimensions_of_bonding": 3, "is_polar": false, "nearest_neighbours_Å": {"Au–S": 2.3, "Ir–S": 2.37}, "neighbours": {"Au": "2 S at 2.30 Å (180° apart)", "Ir": "6 S at 2.37 Å [IrS₆ octahedron, angles 82 to 98°]", "S": "1 Au at 2.30 Å and 3 Ir at 2.37 Å"}, "shortest_distances_of_other_pairs_Å": {"Au–Au": 3.58, "Ir–Ir": 3.58}, "lowest_mixture_of_other_formulas": [{"formula": "IrS2", "space_group": "Pnma", "share_of_atoms": 0.75, "formation_energy_eV_per_atom": -0.52, "structure_is_from": "the Materials Project"}, {"formula": "Au", "share_of_atoms": 0.25}], "energy_above_that_mixture_meV_per_atom": -48}, "notes_on_the_results": {"notes": ["Through its 6 S, Ir shares edges with 6 Ir. That count leaves out Au.", "The relaxed crystal is itself among the listed phases, one from OQMD.", "No moments survive from a start with parallel spins.", "The band gap is indirect, from a point near k = (0, 0.17, 1.32) to a point near k = (0, 0.31, 0.86). The least direct gap lies at a point near k = (0, 0.26, 1). Here k is in the reciprocal axes of the conventional cell."]}, "run_times": {"relaxation_and_ground_state": ["The learned potential PET-MAD, first guess at the structure, which DFT may not use (4 atoms): 16 s on 4 vCPUs (Intel Xeon).", "r²SCAN single point, 3 runs (4 atoms): from 3 s (100 k-points) to 8 s (196 k-points, spin-polarised) on 4 vCPUs (AMD EPYC), summing to 17 s.", "r²SCAN relaxation (4 atoms, 196 k-points, 5 steps): 7 s on 4 vCPUs (Intel Xeon).", "r²SCAN single point with band energies, 3 runs (4 atoms, 196 k-points): from 6 s (bands at 61 k-points) to 7 s (bands at 96 k-points) on 4 vCPUs, summing to 19 s.", "r²SCAN+SOC single point with band energies (4 atoms, 100 k-points, bands at 13 k-points): 7 s on 4 vCPUs (AMD EPYC).", "Together these used 4.4 vCPU-minutes."]}}